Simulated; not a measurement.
{"formula": "TlCuScF6", "space_group": "C2", "property": "effective masses", "method": {"name": "r²SCAN without spin–orbit coupling or phonons, as the bare bands' conductivity masses, averaged over each edge's carriers at 300 K", "program": "The DFT code and BoltzTraP2 26.3.1"}, "notes": ["A carrier's mass is the harmonic mean over directions.", "The distance to the next band is the least at one k-point, among the states within 0.1 eV of the edge.", "A density-of-states mass is that of one band with both spins which would hold as many carriers.", "The moments are held in their order, which a real crystal may have lost at 300 K. Another order, even of nearly the same energy, can halve or double a heavy mass.", "Values are capped at 50 mₑ. A heavier mass is only rough, and the interpolation's noise can make it far too light.", "Coordinates of k are in the reciprocal axes of the conventional cell.", "The remaining notes are on the crystal's structure and ground state.", "r²SCAN can choose the wrong magnetic order, or give one to a crystal that really has none."], "caution": "Some of these results are doubtful; see the notes after them.", "values": {"electron_mass_mₑ": 35, "electron_masses_by_direction_mₑ": {"at 4° from [101]": 13, "along [10−1]": "over 50", "along b": "over 50"}, "electron_density_of_states_mass_mₑ": 18, "effective_density_of_conduction_states_at_300_K_per_cm3": 1.9e+21, "conduction_bottom_at": "near k = (0.32, 1, −0.31)", "distance_to_the_next_conduction_band_of_its_spin_eV": 3.32, "distance_to_the_conduction_bottom_of_the_other_spin_eV": 3.34, "hole_mass_mₑ": "over 50", "hole_masses_by_direction_mₑ": {"at 14° from [10−1]": 30, "along b": "over 50", "at 18° from [101]": "over 50"}, "hole_density_of_states_mass_mₑ": 17, "effective_density_of_valence_states_at_300_K_per_cm3": 1.8e+21, "valence_top_at": "near k = (0.35, 0, −0.44)", "distance_to_the_next_valence_band_of_its_spin_eV": 0.68, "distance_to_the_valence_top_of_the_other_spin_eV": 0.51}, "structure": {"cell": {"a": 5.616, "b": 9.196, "c": 5.983, "beta": 92.06}, "sites": [["Tl", "2a", 0, 0, 0], ["Cu", "2b", 0, 0.3283, 0.5], ["Sc", "2b", 0, 0.6662, 0.5], ["F", "4c", 0.1216, 0.4862, 0.6796], ["F", "4c", 0.1646, 0.798, 0.7126], ["F", "4c", 0.1866, 0.1849, 0.6627]], "relaxed_in": "r²SCAN", "starting_structure": "a calculated one from the Alexandria database"}, "ground_state": {"method": "r²SCAN", "program": "dft", "energy_above_hull_meV_per_atom": 56, "magnetic_order": "ferromagnetic", "kind_of_order_is_decided_in_this_method": false}, "notes_on_the_results": {"notes": ["Electrons, whose edge lies at a point near k = (0.32, 1, −0.31): 13.4 mₑ at 4° from [101], 150 along [10−1] and 180 along b, with a harmonic mean of 34.7. Their density-of-states mass, that of one band with both spins which would hold as many carriers as all their valleys do, is 17.8 mₑ. At the edge's own wavevector, the next band of its spin lies 3.58 eV higher. Among the states within 0.1 eV of the edge, that vertical distance falls to about 3.32 eV. The other spin's edge lies about 3.34 eV higher.", "Holes, whose edge lies at a point near k = (0.35, 0, −0.44): 29.7 mₑ at 14° from [10−1], 68 along b and 97 at 18° from [101], with a harmonic mean of 51. Their density-of-states mass, that of one band with both spins which would hold as many carriers as all their valleys do, is 17.1 mₑ. At the edge's own wavevector, the next band of its spin lies 0.94 eV lower. Among the states within 0.1 eV of the edge, that vertical distance falls to about 0.68 eV. The other spin's edge lies about 0.51 eV lower.", "HSE06 puts the valence top near k = (0.25, 0.75, 0.17), so the holes' masses may differ from these.", "The gap of these bands, 1.55 eV, is well under HSE06's, 4.25, but HSE06 can overstate the gaps of such compounds, so either may be the nearer.", "The remaining notes are on the crystal's structure and ground state.", "The magnetic order is undecided, since the lowest states are too close to rank with confidence.", "Without a U, the gap in r²SCAN of a compound with moments on an open d shell can be several times too narrow."], "on_the_method": {"known_error": "We have no test on magnets or on bands as narrow as its electrons' and holes', whose masses depend strongly on the functional, and whose real carriers often hop as small polarons."}}, "run_times": {"this_property": ["r²SCAN single point with band energies, 5 runs (9 atoms, 240 k-points, spin-polarised): from 17 s (bands at 107 k-points) to 50 s (bands at 320 k-points) on 16 vCPUs (Intel Xeon), summing to 2.6 min.", "BoltzTraP2, band interpolation and Boltzmann transport (9 atoms, 2 bands, 107 irreducible k-points): 3 s on 4 vCPUs (Intel Xeon).", "Together these used 42 vCPU-minutes."]}}